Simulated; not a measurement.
{"formula": "MoAlP", "space_group": "I4mm", "property": "optical response and colour of a metal", "method": {"name": "r²SCAN", "program": "dft", "known_error": "In our tests on 21 metals, its reflectance near 633 nm missed the measured one by 4 percentage points in the median, but by 19 to 28 in copper, TiN and AuAl₂, and in an earlier test by 38 in VN."}, "notes": ["The spectrum is that of independent particles, without local fields or spin–orbit coupling. The free electrons' damping isn't calculated, but taken as 0.1 eV. The transitions between bands are smeared by 0.1 eV, and their lifetimes, which would smooth peaks and dips, are left out.", "A reflectance is a flat surface's at normal incidence, and the colour is that of its mirror reflection in daylight. They and ε are means over polarisations. The film is free-standing and has that mean ε, and the sunlight is AM1.5G. The sphere is far smaller than the wavelength, and a value for a range is a mean over photon energy.", "The lowest plasmon is taken as the first energy at which ε₁ rises through zero with an ε₂ under 2, or under 5 if that zero is sharp."], "structure": {"cell": {"a": 3.181, "c": 8.21}, "sites": [["Mo", "2a", 0, 0, 0], ["Al", "2a", 0, 0, 0.3162], ["P", "2a", 0, 0, 0.6384]], "relaxed_in": "r²SCAN", "starting_structure": "a calculated one from the Alexandria database"}, "values": {"unscreened_plasma_energy_of_free_electrons_eV": 1.82, "least_unscreened_plasma_energy_over_polarisations_eV": 1.27, "polarisation_of_plasmon_and_onset": "across c", "lowest_plasmon_eV": null, "interband_onset_eV": null, "reflectance_percent": {"450 nm": 55, "550 nm": 54, "633 nm": 51, "650 nm": 50}, "permittivity_at_633_nm": {"ε1": 32, "ε2": 13}, "interband_ε2": {"0.5 eV": 5.7, "0.75 eV": 5.5, "1 eV": 5.4, "1.25 eV": 5.4, "1.5 eV": 5.5, "2 eV": 14, "3 eV": 27, "5 eV": 19}, "colour_CIELAB": {"L*": 78, "a*": -3, "b*": -2, "C*": 3}, "sunlight_absorbed_by_an_opaque_piece_percent": 51, "daylight_through_a_10_nm_film_percent": 15, "width_of_hyperbolic_range_eV": 0.0, "absorption_of_a_small_sphere_in_water_um2_per_um3": {"400 to 700 nm": 4.9, "700 to 1350 nm": 1.1}, "mean_interband_ε2_from_800_to_2500_nm": 5.5}, "ground_state": {"method": "r²SCAN", "program": "dft", "energy_above_hull_meV_per_atom": 84, "magnetic_order": "none"}, "notes_on_the_results": {"notes": ["The free electrons' plasma energy is 1.82 eV (2.0 across c and 1.3 along c). The plasmon is given for light polarised across c, where the crystal conducts best. That polarisation's ε₁ first rises through zero at 0.34 eV, but with an ε₂ of 14 that is too damped to count as a plasmon. That polarisation has no plasmon up to 21 eV.", "Up to 8 eV, the mean ε₂ of the transitions between bands has local peaks of 35 at 2.6 eV, 23 at 5.4 eV and 13 at 6.9 eV. For light polarised across c, the ε₂ of the transitions between bands is already over 1 at 0.3 eV, the lowest energy that is looked at, so no onset is given.", "At 633 nm, depending on the polarisation, it reflects 50% across c and 53% along c, a contrast of 3 points.", "The absorption of a small sphere of it in water has no strong, clear peak between 0.5 and 5 eV, but rises to 24 μm² per μm³ by 5 eV. The sphere's plasmon needs ε₁ near −3.5 and a small ε₂.", "From 6.46 eV to 6.79 eV, ε₁ is negative for one polarisation and positive for another, and that is the widest of several such stretches. But to count as hyperbolic it has to be larger in size than ε₂ in both, and no such range is 0.05 eV wide. Within that stretch it comes nearest at 6.60 eV, where ε is −4.1 + 9.3i across c and 1.2 + 13i along c."]}, "run_times": {"this_property": ["r²SCAN single point with independent-particle optics (3 atoms, 1,600 k-points, 800-point k-mesh for the optics, 31 bands, k·p interpolation between the k-points): 34 s on 4 vCPUs (Intel Xeon)."]}}